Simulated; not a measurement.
{"formula": "Pr2O3", "space_group": "P-3m1", "property": "an insulator's quasiparticle gap, as photoemission measures it", "method": {"name": "G₀W₀, starting from the crystal as relaxed in r²SCAN", "program": "dft", "settings": {"start": "HSE06"}, "as_run": ["G₀W₀ from HSE06, by the DFT code, on the structure that r²SCAN relaxed in the DFT code, with the screening's full dependence on frequency and without spin–orbit coupling or phonons."], "by_quantity": ["band gap, least direct gap: G₀W₀ from HSE06"], "in_general": "One step of many-body perturbation theory corrects a starting functional's band edges for screened exchange and correlation. Excitons, phonons and spin–orbit coupling, which usually lower absorption edges, are left out. Started from r²SCAN it averaged 0.1 eV above 24 simple solids' measured gaps, and started from HSE06 0.3, scattering by 0.2. From r²SCAN, shallow filled d levels left gaps too narrow, by 1.4 eV in CuCl and 0.5 in ZnO, probably partly because our basis is incomplete. The DFT code calculates the quasiparticle levels. Our own scripts extrapolate them in plane waves and k-points, interpolate the corrections onto the crystal's denser bands, and for heavy atoms may estimate spin–orbit coupling from its effect in r²SCAN.", "caveats": ["A structure of 1926 has it in P321. This is the accepted one, in P-3m1.", "Our PAW files hold the 4f electrons of Pr in the core, as those of a trivalent ion, so its 4f moments and levels are left out unless a method treats that shell by name."]}, "notes": ["G₀W₀ from HSE06, by the DFT code, on the structure that r²SCAN relaxed in the DFT code, with the screening's full dependence on frequency and without spin–orbit coupling or phonons.", "The 4f electrons of Pr are held in the core, so this is the gap between the other bands, and any 4f level inside it is missed. There is no harder PAW file with that core, so every run has the usual one for Pr."], "values": {"band_gap_by_G₀W₀_from_HSE06_in_eV": 6.1, "least_direct_gap_by_G₀W₀_from_HSE06_in_eV": 6.48, "excess_of_the_least_direct_gap_over_the_band_gap_by_G₀W₀_from_HSE06_in_eV": 0.38}, "structure": {"cell": {"a": 3.895, "c": 6.087}, "sites": [["Pr", "2d", "1/3", "2/3", 0.2475], ["O", "1a", 0, 0, 0], ["O", "2d", "1/3", "2/3", 0.6453]], "relaxed_in": "r²SCAN", "starting_structure": "a calculated one from the Materials Project"}, "notes_on_the_results": {"notes": ["Band gap by G₀W₀: 6.10 eV, indirect, from Γ to K. The least direct gap is 6.48 eV, at K.", "In HSE06, G₀W₀'s two edge states lie 5.18 eV apart. With bare exact exchange in place of HSE06's exchange and correlation they would lie 13.4 eV apart, so screening takes back 7.3 eV. The quasiparticles' weights Z are 0.78 at the top and 0.85 at the bottom.", "Convergence: 72 k-points, with the screening and the empty bands cut off at 100 eV, give an unconverged 5.62 eV. Extrapolating the mesh, from 36 and 72 points, changes that by 0.00 eV. Extrapolating the basis, by runs with harder PAW files and cutoffs of up to 400 eV on a coarser mesh, from r²SCAN, and by a remainder that is fitted to higher cutoffs in small cells, changes it by +0.48 eV. The numerical error is about ±0.07 eV, mostly from the basis."], "on_the_method": {"caveats": ["The numerical error is about ±0.07 eV, mostly from the basis."], "uncertainty_of_the_calculation": {"band gap": "0.07 eV"}}}, "run_times": {"this_calculation": ["G₀W₀@HSE06 quasiparticle energies with their ground state, 2 runs (5 atoms, 202 bands, 100 eV screening cutoff): 88 s (36 k-points) and 6.7 min (72 k-points) on 4 vCPUs.", "G₀W₀@r²SCAN quasiparticle energies with their ground state, 4 runs (5 atoms, 9 k-points): from 5 s (202 bands, 100 eV screening cutoff) to 4.8 min (1,473 bands, 400 eV screening cutoff) on 4 vCPUs (AMD EPYC), summing to 6.4 min.", "r²SCAN single point with band energies (5 atoms, 144 k-points, bands at 12 k-points): 3 s on 4 vCPUs (Intel Xeon).", "Together these used 58 vCPU-minutes."]}}